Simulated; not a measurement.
{"formula": "La2ScTaO7", "space_group": "Imma", "property": "vacancy", "of": {"defect": "Ta vacancy", "charge": 0}, "method": {"name": "r²SCAN supercell, relaxed in a fixed cell", "program": "dft", "known_error": "In 25 pure metals the vacancy's energy was 0.3 eV from the measured one on average and up to 1.1 eV off, and five vacancies other than O's in compounds with a gap were 0.2 to 1.1 eV too low; no alloy or metallic compound was checked, and of magnetic compounds only two oxides, whose O vacancies were 0.3 and 0.9 eV too high."}, "notes": ["It is in a supercell of 88 atoms that repeats every 10.7 Å.", "In the compound the chemical potential of Ta is at most its element's, and wherever it is lower, the vacancy costs less by as much.", "Only the neutral defect was calculated, though in a crystal with a gap a charged one may cost less.", "The values leave out spin–orbit coupling.", "The remaining notes are on the crystal's structure and ground state.", "In a wide-gap oxide of Ti, V, Nb, Ta, Mo or W, the gap in r²SCAN is typically 0 to 15% below the measured edge of absorption, by our tests."], "caution": "Some of these results are doubtful; see the notes after them.", "values": {"formation_energy_with_its_atom_put_in_its_element_eV": 16.11, "the_same_with_no_atom_moved_eV": 19.94, "element_as": "bcc Ta (space group Im-3m)", "change_of_net_moment_muB": 1.0}, "structure": {"cell": {"a": 7.511, "b": 7.59, "c": 10.667}, "sites": [["La", "4a", 0, 0, 0], ["La", "4c", 0.25, 0.25, 0.25], ["Sc", "4d", 0.25, 0.25, 0.75], ["Ta", "4b", 0, 0, 0.5], ["O", "4e", 0, 0.25, 0.1281], ["O", "4e", 0, 0.25, 0.4371], ["O", "4e", 0, 0.25, 0.8415], ["O", "16j", 0.1931, 0.0375, 0.624]], "relaxed_in": "r²SCAN", "starting_structure": "a guess, made by putting other elements into another crystal's structure, and relaxing or resizing it with learned potentials"}, "ground_state": {"method": "r²SCAN", "program": "dft", "energy_above_hull_meV_per_atom": 0, "magnetic_order": "none"}, "notes_on_the_results": {"notes": ["Those differ slightly, which adds to the error of any difference between the runs, and can by itself fail a check.", "Relaxing moves the nearest atoms: 6 O by between 1.03 Å inwards and 0.40 Å outwards. That counts only the distance from the site, and the whole move is up to 1.78 Å. The distances that shorten by 0.4 Å or more, to under 3.6 Å, are 2 O–O from 2.92 to 1.35 Å, 1 O–Ta from 4.02 to 3.17 Å, 1 O–Sc from 3.94 to 3.21 Å, 1 O–O from 2.95 to 2.24 Å, 1 O–O from 3.97 to 2.85 Å and 1 O–O from 4.34 to 3.24 Å.", "The crystal's gap in r²SCAN is 3.97 eV, and the vacancy leaves 1.0 empty states in it, about 0.8 eV above the valence band.", "Many real oxides, nitrides and halides trap a hole on one or two anions beside a cation's vacancy, and a functional without exact exchange tends to spread it. So such a vacancy's empty levels may lie much deeper in the gap, and nothing here shows that it is a shallow acceptor.", "One Ta lies 7.5 Å away, about as far as the supercell reaches, yet its bond to one O, which is 5.7 Å from the defect, goes from 2.01 to 2.12 Å. So the distortion may be that of the defect and its copies together, and a lone one's may differ. A learned potential (PET-OMat) gave DFT its first guess. It also pushed the atoms around this vacancy to look for other minima, and the lowest that it reached in that way led DFT to a higher form. Eight further starting structures for DFT had a new bond or two between the vacancy's anions, or one anion moved into the empty site. One of the first kind gave the lowest form. Also relaxed: the same site from a pushed guess, 0.15 eV higher (its largest move is O's 0.89 Å and its shortest new contact is O–O at 1.32 Å); the same site from a starting structure with an anion in the empty site, 0.18 eV higher (its largest move is O's 1.70 Å and its shortest new contact is O–O at 1.34 Å); the same site from a starting structure with an anion in the empty site, 0.31 eV higher (its largest move is O's 1.72 Å and its shortest new contact is O–O at 1.34 Å); the same site from a starting structure with bonded anions, 0.38 eV higher; the same site from a starting structure with bonded anions, 0.39 eV higher; the same site from a starting structure with bonded anions, 1.20 eV higher; the same site from a starting structure with bonded anions, 1.62 eV higher; the same site from the undistorted crystal, 1.89 eV higher."]}, "run_times": {"this_property": ["The learned potential PET-OMat, relaxations of a supercell with a vacancy (87 atoms, 1 defect position): 2.2 min on 16 vCPUs (AMD EPYC).", "r²SCAN relaxation in a fixed cell, 21 runs (9 k-points): from 60 s (88 atoms, 6 steps) to 5.3 min (87 atoms, spin-polarised, 15 steps) on 16 vCPUs, summing to 63 min.", "r²SCAN single point, 26 runs (87 atoms, spin-polarised): from 41 s to 4.9 min (both of those: 9 k-points) on 16 vCPUs (Intel Xeon), summing to 48 min.", "r²SCAN single point, 2 runs (22 atoms): 12 s (36 k-points) and 30 s (4×4×4 k-mesh) on 4 vCPUs (Intel Xeon).", "r²SCAN single point, 2 runs (87 atoms, 9 k-points, spin-polarised): 4.3 to 4.6 min each on 16 vCPUs (Intel Xeon).", "Together these used 33 vCPU-hours.", "Its runs, timed or not, include those on the perfect crystal, but not any shared ones behind its element's energy."]}}